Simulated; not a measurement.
{"series": "CH3C(O)CHCHCHCH* → CH3C(O)CHCHCHC* + H*, on the clean faces of conductors", "what_changes": "the face", "about": "These values are gathered from the members' own records, and the series may have further members that aren't given here. A pair of members is compared in the methods that have both. The methods disagree on it if two put it in opposite orders, each by more than any stated margin, and it's otherwise too close to tell if one is within that margin. Signs are counted likewise. A percentage is null where the mean size is within the margin. Agreement between methods doesn't show that they're right.", "quantities": [{"quantity": "the reaction's energy, in eV", "methods_and_checks": ["Plane-wave PAW DFT. rev-vdW-DF2 made the structures and vibrations, from starts that learned potentials proposed, and r²SCAN+rVV10, optB88-vdW and RPBE are single points on those structures. optB88-vdW is close kin to rev-vdW-DF2, so their agreement shows little, and RPBE has no dispersion, so it binds large fragments too weakly. A star marks what is adsorbed. Each fragment is alone in its cell on a clean face, where a film that grows is crowded and rough. Energies are electronic, with no zero-point energy unless they say so. Against 9 binding energies of H, O and small molecules on Ru, Rh and Ir, derived from measurements, the mean absolute error was 0.33 eV (29% of the mean size) in rev-vdW-DF2, 0.49 (43%) in r²SCAN+rVV10, 0.33 (29%) in optB88-vdW and 0.29 (25%) in RPBE. In rev-vdW-DF2, all of them were too strong. RPBE's error is mostly that of NH₃ and two alkanes, which it binds too weakly or not at all. In rev-vdW-DF2, 7 differences between them of over 0.2 eV (0.61 on average) were 25% off, and 100% had the right sign. So rev-vdW-DF2 missed our pass mark (0.2 eV and 25%, with differences under 50% off and 85% right in sign). Trends between faces are barely tested. No measured case had a halogen, a precursor or a large ligand, or was on Mo or a compound."], "members": [{"member": "Rh(211)", "rev-vdW-DF2": -0.6, "r²SCAN+rVV10": -0.66, "optB88-vdW": -0.56, "RPBE": -0.61}, {"member": "Ru(0001)", "rev-vdW-DF2": -0.35, "r²SCAN+rVV10": -0.38, "optB88-vdW": -0.33, "RPBE": -0.31}], "agreement": {"margin": 0.05, "all methods but RPBE": {"on_each_member's_sign": {"agree": 2, "disagree": 0}, "on_each_pair's_order": {"agree": 1, "disagree": 0}}, "all methods": {"on_each_member's_sign": {"agree": 2, "disagree": 0}, "on_each_pair's_order": {"agree": 1, "disagree": 0}}, "r²SCAN+rVV10 against rev-vdW-DF2": {"on_each_member's_sign": {"agree": 2, "disagree": 0}, "on_each_pair's_order": {"agree": 1, "disagree": 0}, "mean_difference": -0.045, "mean_absolute_difference_as_percent_of_the_mean_size": 9.5, "mean_absolute_difference_in_changes_between_members_as_percent_of_their_mean_size": 12.0}, "optB88-vdW against rev-vdW-DF2": {"on_each_member's_sign": {"agree": 2, "disagree": 0}, "on_each_pair's_order": {"agree": 1, "disagree": 0}, "mean_difference": 0.03, "mean_absolute_difference_as_percent_of_the_mean_size": 6.3, "mean_absolute_difference_in_changes_between_members_as_percent_of_their_mean_size": 8.0}, "RPBE against rev-vdW-DF2": {"on_each_member's_sign": {"agree": 2, "disagree": 0}, "on_each_pair's_order": {"agree": 1, "disagree": 0}, "mean_difference": 0.015, "mean_absolute_difference_as_percent_of_the_mean_size": 5.3, "mean_absolute_difference_in_changes_between_members_as_percent_of_their_mean_size": 20.0}}}, {"quantity": "the barrier, as the rise from the reactants to the highest of them, the top and the products, in eV", "methods_and_checks": ["Plane-wave PAW DFT. rev-vdW-DF2 made the structures and vibrations, from starts that learned potentials proposed, and r²SCAN+rVV10, optB88-vdW and RPBE are single points on those structures. optB88-vdW is close kin to rev-vdW-DF2, so their agreement shows little, and RPBE has no dispersion, so it binds large fragments too weakly. A star marks what is adsorbed. Each fragment is alone in its cell on a clean face, where a film that grows is crowded and rough. Energies are electronic, with no zero-point energy unless they say so. Against 15 barriers of small molecules on Ru, Rh, Ir and NiAl, derived from measurements (three are those of functionals that match molecular beams, one of them RPBE), the mean absolute error was 0.41 eV (46% of the mean size) in rev-vdW-DF2, 0.50 (55%) in r²SCAN+rVV10, 0.35 (39%) in optB88-vdW and 0.16 (18%) in RPBE. On average rev-vdW-DF2 put the 7 from the gas 0.56 eV (77%) too low, the 5 splittings on the surface 0.29 eV (31%) too low and the 3 recombinations 0.28 eV (22%) too high. In rev-vdW-DF2, 29 differences between them of over 0.2 eV (0.87 on average) were 58% off, and 86% had the right sign. So rev-vdW-DF2 missed our pass mark (0.2 eV and 25%, with differences under 50% off and 85% right in sign). RPBE met it. Trends between faces are barely tested. No measured case had a halogen, a precursor or a large ligand, or was on Mo or a silicide."], "members": [{"member": "Rh(211)", "rev-vdW-DF2": 0.25, "r²SCAN+rVV10": 0.16, "optB88-vdW": 0.4, "RPBE": 0.56}, {"member": "Ru(0001)", "rev-vdW-DF2": 0.25, "r²SCAN+rVV10": 0.23, "optB88-vdW": 0.31, "RPBE": 0.32}], "agreement": {"margin": 0.05, "all methods but RPBE": {"on_each_member's_sign": {"agree": 2, "disagree": 0}, "on_each_pair's_order": {"agree": 0, "disagree": 1}}, "all methods": {"on_each_member's_sign": {"agree": 2, "disagree": 0}, "on_each_pair's_order": {"agree": 0, "disagree": 1}}, "r²SCAN+rVV10 against rev-vdW-DF2": {"on_each_member's_sign": {"agree": 2, "disagree": 0}, "on_each_pair's_order": {"agree": 0, "disagree": 0, "too_close_to_tell": 1}, "mean_difference": -0.055, "mean_absolute_difference_as_percent_of_the_mean_size": 22.0, "mean_absolute_difference_in_changes_between_members_as_percent_of_their_mean_size": null}, "optB88-vdW against rev-vdW-DF2": {"on_each_member's_sign": {"agree": 2, "disagree": 0}, "on_each_pair's_order": {"agree": 0, "disagree": 0, "too_close_to_tell": 1}, "mean_difference": 0.105, "mean_absolute_difference_as_percent_of_the_mean_size": 42.0, "mean_absolute_difference_in_changes_between_members_as_percent_of_their_mean_size": null}, "RPBE against rev-vdW-DF2": {"on_each_member's_sign": {"agree": 2, "disagree": 0}, "on_each_pair's_order": {"agree": 0, "disagree": 0, "too_close_to_tell": 1}, "mean_difference": 0.19, "mean_absolute_difference_as_percent_of_the_mean_size": 76.0, "mean_absolute_difference_in_changes_between_members_as_percent_of_their_mean_size": null}}}]}